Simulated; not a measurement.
{"property": "capture of carriers at a defect's level", "host": "monoclinic ZrO₂", "formula": "ZrO2", "space_group": "P2_1/c", "defect": "Ga on a site of Zr", "symbol": "Ga_Zr", "level": "(+1/0)", "method": "Every value is calculated by DFT, and not measured, in our plane-wave PAW DFT code. Each is under its method's name: the screened hybrid HSE06; DD-r²SCAN, which is r²SCAN with a share of 1/ε∞ = 0.206 of unscreened exact exchange; the middle-range hybrid HISS; or plain r²SCAN, whose gap is too narrow. The cell has 144 sites, on r²SCAN's lattice, with one mean-value k-point and smooth cutoffs centred on 510 eV (HSE06 and HISS) and 540 eV (DD-r²SCAN and r²SCAN). Each charge's start came from a search of many sites, shapes and spins in r²SCAN and HSE06, on an earlier build. HSE06 relaxed those starts. To find two states that a downhill path joins, one charge's structure is then given the other charge and relaxed. Each method relaxed both states at those spins, and followed each along the line through the minima, with closed shells kept unpolarised. Lower electronic states were searched for at both minima's structures, and not at the other points. The points take a looser SCF tolerance than the default, which moved a test's energy by under 0.2 meV. Where the carrier leaves its orbital on the defect, the difference of the two curves is extended as a straight line. Levels have Kumagai and Oba's correction (Phys. Rev. B 89, 195205), and count from that method's own band edges. The ions beyond the cell are added, as a second vibration that a point charge displaces, to the relaxation energies, Huang–Rhys factors, light, barriers and cross-sections. Cross-sections follow Alkauskas, Yan and Van de Walle (Phys. Rev. B 90, 075202), on each method's anharmonic curves. All take HSE06's electron–phonon coupling with the bands within 26 meV of the edge, uncorrected for the cell's charge, and a point charge's Sommerfeld factor at HSE06's harmonic mean mass. That analysis is by our own code. There is no spin–orbit coupling, dispersion term, vibrational entropy or narrowing of the gap by vibrations.", "lab_check": {"result": "This kind missed most of the marks that were set before it was compared with measurements. Only its levels passed. The figures are HSE06's, mostly for Si, Ge and GaN, and no gate oxide or silicon nitride was checked.", "levels": "Passed in HSE06 and DD-r²SCAN, and missed in the other two. 55 of 57 were found, and missed by 0.13 eV on average (10% of the gap), and by up to 0.67. DD-r²SCAN's missed by 0.13, HISS's by 0.18 and r²SCAN's by 0.28. Differences within a host missed by 0.14 eV, which is 90% of their mean size, though those over 0.2 eV had the right sign in 93% of pairs. The only three in oxides (Ga₂O₃ and ZnO) were all about 0.4 eV too shallow (34 to 71% of their depth). HSE06's gaps of GaN and AlN are 8% too narrow, and the other hybrids' 5 to 16% too wide. Oxides' gaps may be further off.", "relaxation_energies": "Missed. 20 were too large by 0.17 eV on average (53% of the measured mean), as an offset and not a factor, and the other hybrids' were larger still. In GaN about 0.07 eV of that comes from how the measured ones are defined. Changes within a host were good to 28%, and those over 0.1 eV had the right sign in 96% of pairs. Ten phonon energies were 37% too low, largely as they leave out the ions beyond the cell.", "light": "Missed. All 16 energies were too low, by 0.45 eV on average (17%; DD-r²SCAN's missed by 12% and HISS's by 11%) and by up to 1.3 in ZnO, though changes over 0.2 eV within a host all had the right sign. Ten widths in GaN were within 11% on average, but their order was unreliable.", "cross_sections": "Missed badly. 30 of 44 got a value. The 16 that release under three times their relaxation energy were off by a median factor of 10, and by up to 10⁵. The other 14 were off by a median factor of about 6,000, and by up to 10¹⁰ or more, nearly all too low, as were all 7 at attractive centres.", "barriers": "Missed. The cross-sections' own had a value for only 11, which missed by 0.02 eV on average, or as much as their size. Of the 16 classical barriers on the curves, 8 were under 0.1 eV, and the rest were 0.12 to 2.3 eV. So a high barrier or a small cross-section here doesn't show that the real capture is slow."}, "known_error": "A random sample, of 69 levels of 25 defects, was repeated in HSE06 in a cell about twice as large, at one k-point. In gaps over 2 eV the levels moved by 0.3% of the gap on average, the relaxation energies by 1.5% of their mean and the barriers by 5% of theirs. In narrower gaps those were 1.3%, 7% and 27%, the last mostly in a few cases. Cross-sections typically moved under twofold, but at worst by over 10⁵ (in Ge). By the later, fuller set of those repeats, about one in nine distances between the minima, and one in seven Huang–Rhys factors, moved by 10% or more. Searching 26 crossings in all coordinates changed their barriers by about 20% of their mean, and lowered 5 by over 0.1 eV. In a small cell, VASP's HSE06 repeated 172 sums of the two relaxation energies to 0.3% of their mean in the wider gaps, and to 0.5% in the narrower. In one more it ended in another electronic state, and was 55% higher. A barrier that rests on an extended curve is rough. Searching 61 defects again, with three times the random moves, found a lower state at 7 of their 183 stable charges (4%).", "definitions": "Q is the mass-weighted distance along the straight line from the higher charge's minimum (x = 0) to the lower's (x = 1). A charge's relaxation energy is its energy at the other's structure above its own minimum. Its phonon energy is from the cell's curvature along Q about that minimum, and its Huang–Rhys factor counts the phonons in its relaxation. A barrier on the curves is the least classical energy at which the two states meet, with the carrier at its band's edge. Tunnelling or a crossing off the line can make a real activation energy far lower, and a repulsive centre's field adds to it. Marcus's is (released − λ)²/4λ, for the mean relaxation energy λ, where the two are within twofold. A capture is inverted if it releases more than the final charge's relaxation energy. Light's energies are vertical ones, between the level and that band's edge. They're given where they lie in the gap and both charges keep the carrier on the defect, and don't show that it glows. A width is at half height, for a Gaussian. It takes one vibration along the line for all those in the cell, and so is narrower than they would give wherever soft and stiff ones both take part. A cross-section is for direct capture by many phonons alone, into one final structure, and is the coefficient over √(3kT/m), with the density-of-states mass. It leaves out capture through excited or hydrogen-like states, other vibrations, Auger capture and light, so a real one can be far larger. The carrier is taken to be in its band, though many oxides trap holes by themselves. A host's atom between the sites, with an empty site beside it, has sometimes just swung aside by about 1 Å, with its bonds whole. A small v is a vacancy.", "notes_with_values_in_HSE06_unless_they_name_another_method": ["In this host HSE06 traps a hole with no defect, about 0.18 eV from its band's edge. So a defect binds one only by as much as its level is deeper than that.", "Some of these results are doubtful; see the notes after them."], "band_gap_eV": {"HSE06": 5.29, "DD-r²SCAN": 6.01, "HISS": 6.14, "r²SCAN": 4.15}, "level_above_valence_band_eV": {"HSE06": 0.64, "DD-r²SCAN": 1.07, "HISS": 1.17, "r²SCAN": 0.01}, "distance_between_the_minima_u½Å": {"HSE06": 3.8, "DD-r²SCAN": 3.86, "HISS": 4.52, "r²SCAN": 2.72}, "longest_move_of_an_atom_Å": {"HSE06": 0.37, "DD-r²SCAN": 0.38, "HISS": 0.43, "r²SCAN": 0.24}, "part_of_each_relaxation_energy_from_ions_beyond_the_cell_eV": 0.27, "states": [{"charge": 1, "net_spin_μB": 2, "structure_in_HSE06": "One Ga lies 0.31 Å from a 7-fold site of Zr, with 5 O at 1.89 to 2.13 Å.", "relaxation_is_a_rough_one_from_an_extended_curve_in": "HSE06, DD-r²SCAN, HISS and r²SCAN", "relaxation_energy_eV": {"HSE06": 1.29, "DD-r²SCAN": 1.34, "HISS": 1.58, "r²SCAN": 0.81}, "phonon_energy_meV": {"HSE06": 28, "DD-r²SCAN": 29, "HISS": 28, "r²SCAN": 24}, "Huang_Rhys_factor": {"HSE06": 40.0, "DD-r²SCAN": 40.0, "HISS": 50.0, "r²SCAN": 26.0}}, {"charge": 0, "net_spin_μB": 1, "structure_in_HSE06": "One Ga lies on a 7-fold site of Zr, with 5 O at 1.92 to 2.39 Å.", "relaxation_energy_eV": {"HSE06": 1.4, "DD-r²SCAN": 1.47, "HISS": 1.63, "r²SCAN": 1.02}, "phonon_energy_meV": {"HSE06": 29, "DD-r²SCAN": 30, "HISS": 28, "r²SCAN": 32}, "Huang_Rhys_factor": {"HSE06": 42.0, "DD-r²SCAN": 43.0, "HISS": 51.0, "r²SCAN": 27.0}}], "electron_capture": {"reaction": "Ga_Zr(+1) + e⁻ → Ga_Zr(0)", "centre": "attractive", "energy_released_eV": {"HSE06": 4.65, "DD-r²SCAN": 4.94, "HISS": 4.96, "r²SCAN": 4.14}, "barrier_rests_on_an_extended_curve_in": "HSE06, DD-r²SCAN, HISS and r²SCAN", "barrier_on_the_curves_eV": {"HSE06": "over 2.5", "DD-r²SCAN": "over 2.5", "HISS": "over 2.5", "r²SCAN": "over 2.5"}, "Marcus's_barrier_eV": {"HSE06": 2.03, "DD-r²SCAN": 2.22, "HISS": 1.77, "r²SCAN": "over 2.5"}, "emitted_light_eV": {"HSE06": 3.25, "DD-r²SCAN": 3.47, "HISS": 3.34, "r²SCAN": 3.12}, "its_width_at_0_K_eV": {"HSE06": 0.49, "DD-r²SCAN": 0.5, "HISS": 0.51, "r²SCAN": 0.48}, "doubts_on_the_cross_section": "In HSE06 the capture releases over three times its relaxation energy, where one vibration gives far too little, and other routes usually take over. The coupling along the line is very weak, as it is where symmetry forbids it, so other vibrations, or a band just past the edge, may carry the capture. An attractive centre often captures much faster through its hydrogen-like states.", "direct_multiphonon_cross_section_at_300_K_cm²": {"HSE06": "under 1e-24", "DD-r²SCAN": "under 1e-24", "r²SCAN": "under 1e-24"}, "in_HSE06": {"coupling_eV_per_u½Å": 0.0032, "coupling_taken_at": "Ga_Zr(+1)", "Sommerfeld_factor_at_300_K": 9.7}}, "hole_capture": {"reaction": "Ga_Zr(0) + h⁺ → Ga_Zr(+1)", "centre": "neutral", "energy_released_eV": {"HSE06": 0.64, "DD-r²SCAN": 1.07, "HISS": 1.17, "r²SCAN": 0.01}, "barrier_rests_on_an_extended_curve_in": "HSE06, DD-r²SCAN, HISS and r²SCAN", "barrier_on_the_curves_eV": {"DD-r²SCAN": 0.02, "HISS": 0.03}, "Marcus's_barrier_eV": {"HSE06": 0.09, "DD-r²SCAN": 0.02, "HISS": 0.03, "r²SCAN": 0.22}, "absorbed_light_that_frees_the_carrier_eV": {"HSE06": 2.04, "DD-r²SCAN": 2.54, "HISS": 2.8, "r²SCAN": 1.04}, "doubts_on_the_cross_section": "A value over 1.3e-14 cm² passes what s-wave scattering allows at 300 K, so it only shows that the capture is very fast.", "direct_multiphonon_cross_section_at_300_K_cm²": {"HSE06": 1.9e-15, "DD-r²SCAN": 3.8e-14, "r²SCAN": 1.2e-17}, "its_range_among_the_hybrids_in_decades": 1.3, "in_HSE06": {"coupling_eV_per_u½Å": 0.035, "coupling_taken_at": "Ga_Zr(+1)", "Sommerfeld_factor_at_300_K": 1.0, "coefficient_at_300_K_cm³_per_s": 1.2e-08, "cross_section_cm²": {"150 K": 6.4e-16, "450 K": 3.2e-15}, "its_activation_energy_near_300_K_eV": 0.04}}, "agreement_between_methods": {"the_level_lies": {"in the gap's lower half": "HSE06, DD-r²SCAN, HISS and r²SCAN"}, "the_lower_barrier_on_the_curves_is": {"the hole's": "HSE06, DD-r²SCAN, HISS and r²SCAN"}, "the_electron's_capture_is": {"inverted": "HSE06, DD-r²SCAN, HISS and r²SCAN"}, "the_hole's_capture_is": {"not inverted": "HSE06, DD-r²SCAN, HISS and r²SCAN"}, "range_of_λ_among_the_hybrids_as_percent_of_its_mean": 17}, "atoms_in_HSE06": {"orbital_that_takes_the_carrier": "By Löwdin's projections at x = 0.5 and one k-point, which can make like atoms differ, it has 69% on O5 (mostly p) and 6% on O1 (mostly p), and 3% on the half of the atoms that is furthest from the defect.", "bonds_and_near_distances_that_change_most_Å_from_+1_to_0": ["O4–Ga1 2.026 → 2.506", "O5–Ga1 2.134 → 1.916", "Zr2–O5 2.287 → 2.075", "O5–Zr1 2.363 → 2.174", "O5–O6 3.04 → 3.21", "Zr2–O10 2.192 → 2.293", "Zr2–O11 2.105 → 2.198"], "columns": "atom | place at x = 0, in Å from the defect's middle | move to x = 1, in Å | moments at x = 0 and 1, in μB | Bader charges likewise", "nearest_atoms": ["Ga1 | 0.00 0.00 0.00 | -0.14 -0.25 0.24 | 0.01 0.01 | 2.03 2.02", "O1 | -1.72 0.72 -0.31 | 0.02 0.02 -0.01 | 0.07 0.03 | -1.31 -1.32", "O2 | 0.63 1.10 1.44 | -0.03 -0.02 -0.01 | 0.00 0.00 | -1.37 -1.37", "O3 | 1.23 -1.32 -0.81 | -0.03 0.01 -0.01 | 0.05 0.05 | -1.36 -1.36", "O4 | 1.02 1.31 -1.16 | 0.08 0.07 -0.04 | 0.00 0.00 | -1.38 -1.35", "O5 | -1.18 -1.64 0.69 | -0.03 -0.10 0.11 | 0.84 0.00 | -0.80 -1.34", "O6 | -0.84 -0.93 -2.25 | 0.02 0.03 -0.03 | 0.65 0.69 | -0.91 -0.88", "O7 | 1.14 -1.48 1.90 | 0.00 0.04 -0.04 | 0.01 0.00 | -1.35 -1.37", "Zr1 | -0.45 -2.47 2.78 | -0.04 0.03 -0.06 | 0.01 0.00 | 2.72 2.73", "O8 | -1.69 -0.98 3.42 | -0.02 0.00 0.05 | 0.02 0.00 | -1.33 -1.34", "Zr2 | -3.05 -2.94 0.48 | 0.12 0.07 0.02 | 0.01 0.00 | 2.72 2.73", "O9 | -1.74 -4.31 -0.25 | -0.02 -0.08 0.01 | 0.03 0.00 | -1.33 -1.34", "O10 | -4.12 -3.97 -1.13 | 0.02 0.02 -0.01 | 0.00 0.00 | -1.39 -1.39", "O11 | -4.55 -4.03 1.48 | 0.02 0.02 0.01 | 0.00 0.00 | -1.38 -1.39"]}, "curves_in_HSE06": {"columns": "x | Q in u½Å | the cell's energy in eV above its own minimum, of Ga_Zr(+1) | of Ga_Zr(0). Brackets mark a point that the curve leaves out, as one charge's electrons are changing their state there or before it, and a dash one that wasn't obtained.", "points": ["-1.01 | -3.83 | 2.684 | –", "-0.81 | -3.09 | 1.471 | –", "-0.59 | -2.25 | 0.659 | –", "-0.35 | -1.34 | 0.198 | (1.598)", "0.00 | 0.00 | 0.000 | 1.129", "0.25 | 0.95 | 0.074 | 0.673", "0.50 | 1.90 | 0.268 | 0.319", "0.75 | 2.85 | (0.525) | 0.085", "1.00 | 3.80 | (0.642) | 0.000", "1.33 | 5.03 | (0.807) | 0.172", "1.60 | 6.07 | (1.245) | 0.629", "1.87 | 7.09 | (2.023) | 1.429", "2.13 | 8.09 | (3.204) | 2.631"]}, "host_crystal": {"primitive_cell_Å": ["5.1534 0.0000 -0.0098", "0.0000 5.2249 0.0000", "-0.8617 0.0000 5.2606"], "supercell_matrix": [[-1, -2, -1], [1, -2, 1], [-2, 1, 1]], "nearest_image_Å": 12.5, "means_over_directions_in_r²SCAN": {"optical_permittivity": 4.86, "static_permittivity": 20.1, "mean_longitudinal_optical_phonon_meV": 87}, "masses_of_one_band_and_valley_in_HSE06": {"electron": {"density_of_states": 3.1, "harmonic_mean": 1.4}, "hole": {"density_of_states": 3.3, "harmonic_mean": 2.6}}}, "notes_on_the_results": {"notes_with_values_in_HSE06_unless_they_name_another_method": ["The search for starts, in HSE06 or r²SCAN, met a state well under its own lowest Ga_Zr(+1), at this charge or another, in which the host had rearranged further or another defect had formed. That state wasn't taken as a start.", "This Ga_Zr(0) lies 0.12 eV above the lowest that was found at that charge, and so is metastable. The level between the two charges' lowest states is at 0.52 eV from the valence band's edge.", "The search for starts, in HSE06 or r²SCAN, met a state well under its own lowest Ga_Zr(0), at this charge or another, in which the host had rearranged further or another defect had formed. That state wasn't taken as a start.", "In HSE06 the curves leave out one or more points at or between the minima, from where the energy or slope breaks from their trend, so barriers beyond that are less sure.", "In HISS an atom ended over 0.25 Å from its start, so the values are for another structure than HSE06's.", "With no defect, this host traps two holes in HSE06 as an O–O bond, and this level is little deeper than that, if at all. "]}, "run_times": ["HSE06 relaxation and search for lower electronic states in our DFT code, 4 runs (144 atoms): 28 to 60 s each on one H100.", "HSE06 in our DFT code: both charges' relaxations, the points of both curves, and the searches for lower electronic states (144 atoms): 244 s on one H100.", "HSE06 relaxation of the perfect supercell, and band edges in the primitive cell, in our DFT code (144 atoms): 16 s on one H200.", "HSE06 electron–phonon couplings with the band edges in our DFT code (144 atoms): 99 s on one H100.", "DD-r²SCAN in our DFT code: both charges' relaxations, the points of both curves, and the searches for lower electronic states (144 atoms): 357 s on one H100.", "DD-r²SCAN relaxation of the perfect supercell, and band edges in the primitive cell, in our DFT code (144 atoms): 24 s on one H200.", "HISS in our DFT code: both charges' relaxations, the points of both curves, and the searches for lower electronic states (144 atoms): 525 s on one H100.", "HISS relaxation of the perfect supercell, and band edges in the primitive cell, in our DFT code (144 atoms): 33 s on one H200.", "r²SCAN in our DFT code: both charges' relaxations, the points of both curves, and the searches for lower electronic states (144 atoms): 1,244 s on 32 vCPUs (AMD EPYC 9755).", "r²SCAN relaxation of the perfect supercell, and band edges in the primitive cell, in our DFT code (144 atoms): 12 s on 32 vCPUs (AMD EPYC)."]}